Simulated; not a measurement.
{"formula": "Cu2InBSe4", "space_group": "I-4", "property": "effective masses", "method": {"name": "r²SCAN without spin–orbit coupling or phonons, as the bare bands' conductivity masses, averaged over each edge's carriers at 300 K", "program": "The DFT code and BoltzTraP2 26.3.1"}, "notes": ["A carrier's mass is the harmonic mean over directions.", "The distance to the next band is the least at one k-point, among the states within 0.1 eV of the edge.", "Spin–orbit coupling on its heavy atoms can change the masses markedly.", "Spin–orbit coupling splits a degenerate valence top, and can make the holes' density-of-states mass lighter.", "The remaining notes are on the crystal's structure and ground state.", "r²SCAN puts Cu's and Ag's filled d levels too high, so such a compound's gap is typically 0.6 to 1.1 eV too narrow, and can close."], "caution": "Some of these results are doubtful; see the notes after them.", "values": {"electron_mass_mₑ": 0.13, "electron_masses_by_direction_mₑ": {"in the ab plane": 0.12, "along c": 0.15}, "electron_density_of_states_mass_mₑ": 0.12, "effective_density_of_conduction_states_at_300_K_per_cm3": 1.1e+18, "conduction_bottom_at": "Γ", "distance_to_the_next_conduction_band_eV": 1.14, "hole_mass_mₑ": 1.0, "hole_masses_by_direction_mₑ": {"in the ab plane": 1.1, "along c": 0.93}, "hole_density_of_states_mass_mₑ": 3.9, "effective_density_of_valence_states_at_300_K_per_cm3": 1.9e+20, "valence_top_at": "Γ", "distance_to_the_next_valence_band_eV": 0.0}, "structure": {"cell": {"a": 5.515, "c": 10.827}, "sites": [["Cu", "2a", 0, 0, 0], ["Cu", "2c", 0, 0.5, 0.25], ["In", "2b", 0, 0, 0.5], ["B", "2d", 0, 0.5, 0.75], ["Se", "8g", 0.2059, 0.2615, 0.8579]], "relaxed_in": "r²SCAN", "starting_structure": "a calculated one from the Open Quantum Materials Database"}, "ground_state": {"method": "r²SCAN", "program": "dft", "energy_above_hull_meV_per_atom": 51, "magnetic_order": "none"}, "notes_on_the_results": {"notes": ["Two bands meet at the valence top.", "The gap of these bands, 0.97 eV, is well under HSE06's with spin–orbit coupling, 1.66, so a light band's mass is probably too light."], "on_the_method": {"known_error": "These bands' gap is far from HSE06's, which our tests don't cover, and a light band's mass can then be off by a factor of two or more."}}, "run_times": {"this_property": ["r²SCAN single point with band energies, 3 runs (8 atoms, 128 k-points): from 7 s (bands at 1 k-point) to 15 s (bands at 67 k-points) on 4 vCPUs (AMD EPYC), summing to 35 s.", "r²SCAN single point with band energies, 4 runs (8 atoms, 128 k-points): from 12 s (bands at 263 k-points) to 15 s (bands at 320 k-points) on 16 vCPUs (AMD EPYC), summing to 53 s.", "BoltzTraP2, band interpolation and Boltzmann transport (8 atoms, 4 bands, 689 irreducible k-points): 32 s on 4 vCPUs (AMD EPYC).", "Together these used 19 vCPU-minutes."]}}